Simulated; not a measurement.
{"formula": "Y4Sb2PS", "space_group": "P2/m", "property": "orbital make-up of the electronic states", "method": {"name": "r²SCAN+rVV10, with Löwdin's projections of the states", "program": "our DFT code", "known_error": "In our tests on 61 crystals, our DFT code and VASP agreed within 0.05 eV on a centre and 1 point on a share nine times in ten, but another choice of orbitals often changes a share by 10 to 60% of itself, and typically moves a centre by 0.1 eV, or by 0.3 for an early metal's d and 0.7 for a metal's p."}, "notes": ["Our DFT code projects the states on free atoms' orbitals, made orthogonal by Löwdin's method, and our own script averages over energy, so counts and shares are approximate.", "A shell's centre is the mean energy of the middle 80% of its filled states, over all its element's atoms, and its marks are the means around their 10% and 90% points. Its count includes its share of the bonds, so a formally empty shell has one too.", "Energies are from the Fermi level, and states are counted down to −17 eV. A shell may have gaps between its marks, so its centre is a mean and needn't be a level. Weight in a distant band can pull a mark far out, and the centre too.", "Densities of states are of both spins, and are converged to about 5%, except beside narrow peaks and in dips. Those at the Fermi level are averaged over about 0.1 eV, so beside a steep edge they take in its tail.", "The rest of the states lies in shells that aren't named, such as most elements' outer s, or in no orbital, as between the atoms. Most metals' empty p shells aren't projected on, so their neighbours' counts and shares take in part of that weight.", "The d shell of Y is wide enough to take in part of the neighbours' states, so its weight in the filled states and at the Fermi level can be too high.", "These states are calculated without spin–orbit coupling, which would split Sb 5p."], "structure": {"cell": {"a": 7.187, "b": 4.148, "c": 7.249, "beta": 109.2}, "sites": [["Y", "2m", 0.2391, 0, 0.728], ["Y", "2n", 0.2527, 0.5, 0.2698], ["Sb", "1a", 0, 0, 0], ["Sb", "1e", 0.5, 0.5, 0], ["P", "1f", 0, 0.5, 0.5], ["S", "1g", 0.5, 0, 0.5]], "relaxed_in": "r²SCAN+rVV10", "starting_structure": "a calculated one from the Alexandria database"}, "values": {"filled_shells": {"Y 4d": {"electrons_per_atom": 2.0, "centre_eV": null, "lower_mark_eV": null, "upper_mark_eV": -0.9}, "Sb 5s": {"electrons_per_atom": 1.5, "centre_eV": -9.57, "lower_mark_eV": -10.0, "upper_mark_eV": -8.7}, "Sb 5p": {"electrons_per_atom": 3.9, "centre_eV": -2.65, "lower_mark_eV": -4.1, "upper_mark_eV": -1.4}, "P 3p": {"electrons_per_atom": 4.0, "centre_eV": -3.26, "lower_mark_eV": -4.3, "upper_mark_eV": -2.1}, "S 3p": {"electrons_per_atom": 4.7, "centre_eV": -5.08, "lower_mark_eV": -5.6, "upper_mark_eV": -3.7}}, "states_at_the_fermi_level_per_eV_per_atom": 0.24, "mean_states_per_eV_per_atom_in_ranges_from_the_fermi_level": {"−1.5 to 0 eV": 0.19, "−0.3 to 0 eV": 0.2, "0 to 0.3 eV": 0.33, "0 to 1.5 eV": 0.43}, "shares_at_the_fermi_level_percent": {"Y 4d": 78, "Sb 5p": 10, "P 3p": 3, "S 3p": 2, "the rest": 6}, "states_at_the_fermi_level_per_eV_per_atom_of_its_element": {"Y 4d": 0.37, "Sb 5s": 0.002, "Sb 5p": 0.097, "P 3p": 0.059, "S 3p": 0.043}}, "ground_state": {"method": "r²SCAN+rVV10", "program": "our DFT code", "energy_above_hull_meV_per_atom": 56, "magnetic_order": "none"}, "notes_on_the_results": {"notes": ["Part of Y 4d lies far down, among the s bands, which pull its lower mark down to −8.7 eV, and can pull its centre too, which comes out at −3.38 eV, so neither is given as a value.", "Within 1.5 eV of the Fermi level the density of states, per eV and atom and averaged over about 0.1 eV, is highest (0.63) at the upper end of that range. Within 1.5 eV of the Fermi level it is lowest (0.10) at −0.75 eV."]}, "run_times": {"this_property": ["Our DFT code, r²SCAN+rVV10 single point with density of states (8 atoms, 270 k-points, 1,600-point k-mesh for the density of states): 38 s on 16 vCPUs (AMD EPYC)."]}}